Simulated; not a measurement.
{"formula": "Cu2HgSnSe3S", "space_group": "Cm", "property": "point defect", "of": {"defect": "Er on Hg's site"}, "method": {"name": "r²SCAN supercell at one k-point, searched from several starting structures in PBEsol, corrected for its size, and set against HSE06's band edges, with the 4f electrons of Er held in the core, as many as Er³⁺ has", "program": "VASP 6.6.1, with our DFT code for the band edges and the permittivity, and pydefect 0.10.1 for the correction", "known_error": "This sort of defect wasn't checked systematically, but donors' levels deeper than 0.1 eV were 0.4 eV from measured ones on average, and anion vacancies' 0.6 eV; any level at which the 4f shell of Er gains or loses an electron is missing, and so is any charge that needs one; formation energies were 0.5 eV off for Schottky and Frenkel pairs, nearly all in halides, and a like calculation of neutral oxygen vacancies was 0.8 eV off; those tests had no host whose gap r²SCAN closes."}, "notes": ["Charges from +1 to −1 were calculated, in a supercell of 48 atoms whose images lie 10.8 Å apart. There, at one mean-value k-point, away from Γ, VASP relaxed eleven defect structures with PBEsol, and then, with r²SCAN, the best at each charge that the defect held. A relaxation stops, often at its first step in the second functional, once it is predicted to gain under 4 meV more in the first or 8 meV in the second, and that gain is counted. One that runs out of steps may have up to 50 meV left. The size correction (after Kumagai and Oba) uses a static permittivity of 16.1 to 18.6 by axis, from our DFT code's perturbation theory with r²SCAN. That functional gives this crystal next to no gap, so the permittivity is a rough one, from a coarse k-mesh that avoids the points of high symmetry.", "The remaining notes are on the crystal's structure and ground state.", "r²SCAN puts Cu's and Ag's filled d levels too high, so such a compound's gap is typically 0.6 to 1.1 eV too narrow, and can close."], "caution": "Some of these results are doubtful; see the notes after them.", "values": {"host_band_gap_eV": 0.41, "stable_charges": [1, 0], "transition_levels": [{"charges": "+1/0", "above_valence_band_eV": 0.4, "below_conduction_band_eV": 0.01, "kind": "shallow donor"}], "formation_energy_with_fermi_level_at_valence_band_top_eV": {"+1": 0.88, "0": 1.28}, "formation_energy_with_fermi_level_in_mid_gap_eV": 1.08, "growth_for_these_energies": {"favours_the_defect": "most", "chemical_potentials_from_elements_at_0_K_eV": {"Er": -4.96, "Hg": 0.0}, "in_equilibrium_with": ["the phases into which the crystal would decompose, in its place", "elemental Hg", "solid HgSe from the Materials Project", "solid SnSe from the Materials Project", "solid Cu₃SnS₄ from Alexandria", "solid Cu₂HgSnSe₄ from the Materials Project", "solid Er₂S₃ (structure by analogy)"]}}, "structure": {"cell": {"a": 8.185, "b": 8.199, "c": 6.979, "beta": 125.59}, "sites": [["Cu", "4b", 0, 0.2354, 0], ["Hg", "2a", 0.4898, 0, 0.4815], ["Sn", "2a", 0.9987, 0, 0.4839], ["Se", "2a", 0.611, 0, 0.1987], ["Se", "4b", 0.1371, 0.2431, 0.7715], ["S", "2a", 0.0982, 0, 0.2107]], "relaxed_in": "r²SCAN", "starting_structure": "a calculated one from the Open Quantum Materials Database"}, "ground_state": {"method": "r²SCAN", "program": "our DFT code", "energy_above_hull_meV_per_atom": 11, "magnetic_order": "none"}, "notes_on_the_results": {"notes": ["Aligned by the mean electrostatic potential, HSE06's valence-band top lies 0.53 eV below r²SCAN's, and its conduction-band bottom 0.12 eV below r²SCAN's, whose gap is 0.00 eV with the supercell's settings. Since its bands meet or nearly do, r²SCAN's edges needn't be the same states as HSE06's, so whatever rests on them is rough. Spin–orbit coupling is left out, and may narrow that gap by up to a few tenths of an eV. Unless it is said below, a deep level stays put while those edges move, so its depth changes by that edge's shift.", "The level (+1/0) is shallow: no deeper state of its electron was found by a search that began in PBEsol, and a hydrogen-like model with a calculated band mass of 0.12 free-electron masses binds it by under 0.01 eV.", "At a charge of +1, it has 1 S at 2.59 Å and 3 Se at 2.70 Å, where Hg had 1 S at 2.61 Å and 3 Se at 2.67 Å.", "These energies put the crystal 11 meV per atom above its competing phases of other formulas, which is within the functional's error, so it is taken as level with them, which narrows the chemical potentials' range or fixes them.", "The 4f electrons of Er are held in the core, so any band edge, level or trapping that they would bring is left out. At a charge of −1 the extra electrons spread widely from each of the search's usual starting structures that settled in PBEsol, whose conduction band lies too low. So four distorted starting structures were relaxed again at a k-point where that band lies 0.23 eV higher. The lowest structure that kept those electrons localised wasn't the best at that charge back at the usual k-point. A DX centre isn't ruled out.", "With the Fermi level at the valence-band top, the formation energy is 2.97 eV at a charge of −1. By these runs that charge is never stable, and in a larger cell the defect may not keep it.", "With so narrow a gap in r²SCAN the bands are far from parabolic, so the band mass is rough, and so is a shallow level's depth. Only the nearest neighbours are listed, so longer bonds may be left out."]}, "run_times": {"this_property": ["Our DFT code, r²SCAN single point (8 atoms, 60 k-points): 9 s on 4 vCPUs (Intel Xeon 6975P-C).", "Our DFT code, HSE06 single point with band energies, 2 runs (8 atoms, 75 k-points): 86 s (bands at 5 k-points) and 2.2 min (bands at 3 k-points) on 16 vCPUs (AMD EPYC).", "Our DFT code, HSE06 single point (8 atoms, 75 k-points): 80 s on 16 vCPUs (AMD EPYC).", "Our DFT code, r²SCAN single point with band energies (8 atoms, 100 k-points, bands at 4 k-points): 17 s on 4 vCPUs (Intel Xeon 6975P-C).", "Our DFT code, r²SCAN DFPT permittivity and Born charges with their ground state (8 atoms, 45 k-points): 6.6 min on 4 vCPUs (AMD EPYC 9R45).", "Our DFT code, r²SCAN DFPT Γ-point phonons with their ground state (8 atoms, 45 k-points): 35 min on 4 vCPUs (AMD EPYC 9R45).", "pydefect, finite-size charge corrections, 11 runs: 2 to 3 s each on 4 vCPUs, summing to 31 s.", "Its runs, timed or not, include those on the perfect crystal, and any on an element, but not those behind its hull of competing phases."]}}